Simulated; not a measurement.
{"formula": "Ca4InO5", "space_group": "I4/m", "property": "magnetic ground state among collinear orders", "method": {"name": "r²SCAN", "program": "dft", "known_error": "On oxides and halides that come out as metals without a U in our tests, it told rightly whether a magnet has a net moment or is an antiferromagnet in 25 of 44, and gave moments to 32 of 38 that have no magnetic order. Its competing phases and elements may have used one too. Put on one zero, their energies agreed within 0.13 meV per atom in nine of ten, but about one magnetic run in fifty ended in another state."}, "values": {"magnetic_order": "none", "kind_of_order_is_decided_in_this_method": true, "net_moment_μB_per_formula_unit": 0.0}, "structure": {"cell": {"a": 7.665, "c": 4.774}, "sites": [["Ca", "8h", 0.1988, 0.3969, 0], ["In", "2a", 0, 0, 0], ["O", "2b", 0, 0, 0.5], ["O", "8h", 0.1049, 0.6908, 0]], "relaxed_in": "r²SCAN", "starting_structure": "a calculated one from the Alexandria database"}, "ground_state": {"method": "r²SCAN", "program": "dft", "energy_above_hull_meV_per_atom": 124}, "notes_on_the_results": {"notes": ["No moments survive from a start with parallel spins."]}}